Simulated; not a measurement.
{"formula": "W0.25Au0.75", "space_group": "Im-3m", "property": "random alloy", "of": {"alloy": "W1-xAux", "x": 0.75}, "method": {"name": "r²SCAN on a special quasirandom cell of 60 atoms, at 0 K and without the entropy of mixing", "program": "The DFT code, and icet 4.0 for the arrangement", "known_error": "In our tests on six alloys of two metals, the mixing energy missed the measured or fitted one by 17 meV per atom on average, and by 48 in Cu–Au."}, "notes": ["Neither end member was found to have moments, and the cell was calculated without spin.", "The distances are means over each shared site's 8 nearest atoms in the structure that is given, and leave out any bond that the cell has formed since.", "Our list of phases has no other structure of this formula, so none was compared."], "caution": "Some of these results are doubtful; see the notes after them.", "structure": {"cell": {"a": 3.269}, "sites": [[{"W": 0.25, "Au": 0.75}, "2a", 0, 0, 0]], "relaxed_in": "r²SCAN", "starting_structure": "one between the relaxed W and Au, both begun in the structure of W, which is a measured one from the Crystallography Open Database"}, "values": {"mixing_energy_meV_per_atom": 280.7, "interaction_parameter_eV_per_shared_site": 1.497, "formation_energy_eV_per_atom": 0.295, "density_g_per_cm3": 18.81, "volume_Å3_per_atom": 17.1, "volume_above_vegards_law_percent": 1.7, "mean_lengths_of_the_given_structures_bonds_Å": {"W–W": 2.75, "W–Au": 2.91, "Au–Au": 2.91}}, "ground_state": {"method": "r²SCAN", "program": "dft", "energy_above_hull_meV_per_atom": 295}, "notes_on_the_results": {"notes": ["The cell didn't keep the structure that is given, since its atoms lie 0.45 Å (rms) from their sites and it was strained by 13%, so its values are those of a distorted form.", "Among measured and predicted phases the hull is of Au in its lowest form and W in its lowest form, and lies 14 meV per atom below the end members in this structure, from which the mixing energy is taken.", "The mixing energy takes the end members on their usual meshes, and would be 281.2 meV per atom with them on the cell's own k-points. In our tests on small cells of metals, the k-points left errors of up to 4 meV per atom in the mixing energy.", "The structure is the supercell's average, in W's symmetry, and the atoms lie up to 0.72 Å from its sites. A learned potential took the relaxation's first steps, and DFT finished it.", "The formation energy is relative to fcc Au and bcc W."]}, "run_times": {"this_property": ["r²SCAN single point, 9 runs (1 atom): from 1 s (9×9×9 k-mesh, spin-polarised) to 43 s (6,000 k-points) on 4 vCPUs, summing to 95 s.", "r²SCAN single point (60 atoms, 100 k-points): 17 min on 16 vCPUs (AMD EPYC).", "r²SCAN relaxation, 6 runs (1 atom): from 3 s (13×13×13 k-mesh, 4 steps) to 20 s (24×24×24 k-mesh, 4 steps) on 4 vCPUs, summing to 51 s.", "r²SCAN relaxation (60 atoms, 48 k-points, 4 steps): 22 min on 16 vCPUs (AMD EPYC).", "r²SCAN single point with band energies, 2 runs (1 atom, 14×14×14 k-mesh): 2 s (bands at 413 k-points) and 2 s (bands at 376 k-points) on 4 vCPUs (AMD EPYC).", "r²SCAN single point with density of states (1 atom, 21×21×21 k-mesh): 2 s on 4 vCPUs (Intel Xeon 6975P-C).", "r²SCAN+SOC single point with density of states (1 atom, 21×21×21 k-mesh): 7 s on 4 vCPUs (AMD EPYC 9R45).", "The learned potential PET-MAD, first guess at the structure, which DFT may not use (1 atom): 11 s on 4 vCPUs (AMD EPYC).", "The learned potential PET-MAD, relaxations of the shaken end members, with the choice of their supercell (60 atoms): 39 s on 4 vCPUs (AMD EPYC).", "icet and the learned potential PET-MAD, search for a special quasirandom structure, and its relaxation to start DFT from (60 atoms): 94 s on 4 vCPUs (AMD EPYC).", "r²SCAN relaxation, unconverged (60 atoms, 48 k-points, 6 steps): 54 min on 16 vCPUs (AMD EPYC).", "Together these used 25 vCPU-hours.", "Of these, the runs added for a random alloy's supercell used 25 vCPU-hours.", "Its runs, timed or not, include those on its pure end members."]}}